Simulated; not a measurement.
{"formula": "MgCu3Au4", "space_group": "Pmma", "property": "Bader charges", "method": {"name": "r²SCAN, with Bader's analysis of the density", "program": "our DFT code", "known_error": "In our tests on over 100 crystals, our DFT code's and VASP's mean charges of an element differed by 0.01 e in the median, and by about 0.3 e at most, in perchlorates, where our DFT code's match a calculation with all the electrons."}, "notes": ["Sites are numbered by element in the order of the structure's list, and are given only where an element's atoms differ by 0.05 e or more.", "A Bader charge is not an oxidation state: in a salt it's usually smaller, and in an alloy it also counts how the atoms share the space.", "Our own script averages the atoms' charges, and gives any maximum of the density on a bond between two like atoms of a non-metal or metalloid to those atoms.", "Electrons between the atoms, as in an electride, count as an atom's unless the density has a maximum there.", "The values leave out spin–orbit coupling."], "values": {"mean_charges_e": {"Mg": 1.64, "Cu": 0.29, "Au": -0.63}, "charges_of_unlike_sites_e": {"Cu1": 0.25, "Cu2": 0.27, "Cu3": 0.35}, "mean_basin_volumes_Å3": {"Mg": 5.2, "Cu": 11.7, "Au": 20.2}}, "structure": {"cell": {"a": 9.033, "b": 5.775, "c": 4.645}, "sites": [["Mg", "2a", 0, 0, 0], ["Cu", "2b", 0, 0.5, 0], ["Cu", "2e", 0.25, 0, 0.3968], ["Cu", "2f", 0.25, 0.5, 0.3821], ["Au", "4h", 0, 0.2549, 0.5], ["Au", "4k", 0.25, 0.2551, 0.8938]], "relaxed_in": "r²SCAN", "starting_structure": "a calculated one from the Alexandria database"}, "ground_state": {"method": "r²SCAN", "program": "our DFT code", "energy_above_hull_meV_per_atom": 32, "magnetic_order": "none"}, "run_times": {"this_property": ["Our DFT code, r²SCAN single point with Bader charges (16 atoms, 378 k-points): 41 s on 16 vCPUs (Intel Xeon)."]}}